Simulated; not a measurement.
{"formula": "K2Bi2SeS3", "space_group": "P1", "property": "Bader charges", "method": {"name": "r²SCAN+rVV10, with Bader's analysis of the density", "program": "our DFT code", "known_error": "In our tests on over 100 crystals, our DFT code's and VASP's mean charges of an element differed by 0.01 e in the median, and by about 0.3 e at most, in perchlorates, where our DFT code's match a calculation with all the electrons."}, "notes": ["A Bader charge is not an oxidation state: in a salt it's usually smaller, and in an alloy it also counts how the atoms share the space.", "Our own script averages the atoms' charges, and gives any maximum of the density on a bond between two like atoms of a non-metal or metalloid to those atoms.", "The values leave out spin–orbit coupling.", "The remaining notes are on the crystal's structure and ground state.", "Without spin–orbit coupling, the gap in r²SCAN+rVV10 of a compound of Pb, Bi or Po can be far wider than the real one, as it is in PbTe and Bi₂Te₃.", "With spin–orbit coupling a gap in r²SCAN+rVV10 is usually too narrow, so it needn't be nearer the real one than the gap without."], "values": {"mean_charges_e": {"K": 0.81, "Bi": 1.22, "Se": -0.95, "S": -1.03}, "mean_basin_volumes_Å3": {"K": 20.8, "Bi": 27.4, "Se": 38.3, "S": 34.8}}, "structure": {"cell": {"a": 6.197, "b": 6.336, "c": 7.205, "alpha": 112.38, "beta": 111.41, "gamma": 91.6}, "sites": [["K", "1a", 0, 0, 0], ["K", "1a", 0.2658, 0.7408, 0.5107], ["Bi", "1a", 0.5369, 0.452, 0.9985], ["Bi", "1a", 0.7171, 0.2759, 0.4916], ["Se", "1a", 0.9629, 0.4887, 0.9726], ["S", "1a", 0.3214, 0.2494, 0.5295], ["S", "1a", 0.51, 0.0611, 0.0226], ["S", "1a", 0.7448, 0.6676, 0.4662]], "relaxed_in": "r²SCAN+rVV10", "starting_structure": "a calculated one from the Open Quantum Materials Database"}, "ground_state": {"method": "r²SCAN+rVV10", "program": "our DFT code", "energy_above_hull_meV_per_atom": 57, "magnetic_order": "none"}, "run_times": {"this_property": ["Our DFT code, r²SCAN+rVV10 single point with Bader charges (8 atoms, 180 k-points): 8 s on 16 vCPUs (AMD EPYC)."]}}